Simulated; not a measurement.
{"formula": "Ca3Ge2As4", "space_group": "P2_1/c", "property": "surface energy and band edges", "of": {"face": "(0 1 0)", "termination": "Ca2As2, with Ge at 1.18 Å beneath it as cut"}, "method": {"name": "r²SCAN on a slab, with HSE06 for the band edges that are marked so", "program": "dft", "known_error": "In our tests on ten faces, ionisation energies were on average 0.4 eV off in HSE06 and 0.8 in r²SCAN, and up to 1.1 and 1.7 too low (MgO), and seven faces' affinities 0.3 and 0.4 eV off on average, and up to 0.9 and 1.2; the surface energy is untested."}, "notes": ["The cut breaks 16.2 Ca–As (2.99 to 3.02 Å) bonds per nm², for the two new faces together.", "The slab is bare and stoichiometric. A learned potential (PET-OMat) chose its cut and starting positions, from which r²SCAN relaxed it, with its middle held. A reconstruction may have been missed."], "values": {"surface_energy_J_per_m2": 0.83, "ionisation_energy_eV": 4.38, "electron_affinity_eV": 3.46, "ionisation_energy_hse06_eV": 4.55, "electron_affinity_hse06_eV": 3.33, "gap_at_face_eV": 0.92, "tensile_surface_stress_averaged_over_directions_N_per_m": 0.7, "outer_atoms_move_out_from_slab_middle_A": {"As": 0.11, "Ca": {"least": -0.36, "greatest": -0.22}}}, "structure": {"cell": {"a": 7.311, "b": 17.932, "c": 7.271, "beta": 111.66}, "sites": [["Ca", "4e", 0.2176, 0.1833, 0.0127], ["Ca", "4e", 0.2556, 0.0583, 0.5115], ["Ca", "4e", 0.2627, 0.5616, 0.5022], ["Ge", "4e", 0.2096, 0.6271, 0.0311], ["Ge", "4e", 0.3185, 0.7409, 0.9205], ["As", "4e", 0.0027, 0.5595, 0.7453], ["As", "4e", 0.03, 0.6862, 0.2238], ["As", "4e", 0.4857, 0.1954, 0.7684], ["As", "4e", 0.4946, 0.0659, 0.2526]], "relaxed_in": "r²SCAN", "starting_structure": "a measured one from the Crystallography Open Database", "slab": {"atoms": 72, "thickness_A": 35.9, "surface_cell": {"a": 7.27, "b": 7.31, "gamma": 111.7}}}, "ground_state": {"method": "r²SCAN", "program": "dft", "energy_above_hull_meV_per_atom": 0, "magnetic_order": "none"}, "notes_on_the_results": {"notes": ["The remaining notes are on the crystal's structure and ground state.", "At its size, the gap in r²SCAN is typically 20 to 40% too narrow, by our tests, and can be under half the real one."]}, "run_times": {"this_property": ["The learned potential PET-OMat, first guess at the structure, which DFT may not use (36 atoms): 15 s on 4 vCPUs (AMD EPYC).", "The learned potential PET-OMat, screening and relaxations of candidate slabs, 4 runs: from 78 s (at most 128 atoms, 1 face) to 6.8 min (at most 128 atoms, 13 faces) on 16 vCPUs (AMD EPYC), summing to 12 min.", "r²SCAN relaxation in a fixed cell, 6 runs (cell with vacuum): from 37 s (36 atoms, 16 k-points, 4 steps) to 4.0 min (108 atoms, 8 k-points, 5 steps) on 16 vCPUs (AMD EPYC), summing to 12 min.", "r²SCAN single point, 12 runs: from 13 s (36 atoms, 9 k-points, cell with vacuum) to 2.3 min (108 atoms, 8 k-points, cell with vacuum) on 16 vCPUs (AMD EPYC), summing to 11 min.", "r²SCAN single point with band energies, 5 runs: from 24 s (36 atoms, 20 k-points, bands at 1 k-point) to 8.1 min (108 atoms, 8 k-points, bands at 17 k-points, cell with vacuum) on 16 vCPUs (AMD EPYC), summing to 17 min.", "HSE06 single point with band energies (36 atoms, 10 k-points, bands at 2 k-points): 42 s on 32 vCPUs (AMD EPYC).", "HSE06 single point, 3 runs (cell with vacuum): from 2.0 min (36 atoms, 9 k-points) to 4.8 min (72 atoms, 3 k-points) on 16 vCPUs (AMD EPYC), summing to 9.6 min.", "Together these used 17 vCPU-hours.", "These runs were for 3 cuts of its faces together."]}}